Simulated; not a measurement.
{"formula": "Tb4Bi3", "space_group": "I-43d", "property": "surface energy and work function", "of": {"face": "(1 0 0)", "termination": "half a plane of Bi, with 2 Tb at 0.68 Å beneath it as cut"}, "method": {"name": "r²SCAN+rVV10 on a slab", "program": "our DFT code", "known_error": "In our r²SCAN tests on four faces of Fe and Ni, work functions were 0.25 to 1.0 eV too low, and Fe's mean surface energy matched measurement; other magnets' are untested."}, "notes": ["The slab was started in the crystal's magnetic order, and no other was tried at the face.", "The surface stress is rough: in our test on one face of a metal, it went from 0.8 to 1.9 N/m with the mesh and the thickness.", "The moments are sizes, for each element's outermost atoms, however deep those lie. Each is within a sphere whose radius is about 0.4 of its atom's shortest bond, so a change in that bond at the face changes the value by that alone.", "The cut leaves half of one plane on each side, and a face that ends in a whole plane can have very different values.", "The cut breaks 18.3 Tb–Bi (3.14 to 3.34 Å) and 4.6 Tb–Tb (3.58 Å) bonds per nm², for the two new faces together.", "The slab is bare and stoichiometric. A learned potential (PET-OMat) chose its cut and starting positions, from which r²SCAN+rVV10 relaxed it. A reconstruction may have been missed, and no other thickness was tried.", "The values leave out spin–orbit coupling.", "The remaining notes are on the crystal's structure and ground state.", "Tb is calculated as trivalent, with its 4f electrons held in the core, so their moment and levels are left out. Its PAW file is pslibrary's, regenerated with an added f projector that was set by agreement with VASP.", "The ground state's values with spin–orbit coupling are our DFT code's without it, plus the changes that VASP finds in r²SCAN, since our DFT code can't add it with our PAW files that hold 4f electrons in the core."], "caution": "The crystal's structure or ground state is in some doubt; see the notes after the results.", "values": {"surface_energy_J_per_m2": 1.05, "work_function_eV": 3.52, "tensile_surface_stress_averaged_over_directions_N_per_m": 0.5, "outer_atoms_move_out_from_slab_middle_A": {"Bi": -0.01}, "moment_within_spheres_of_topmost_atoms_μB": {"Tb": 0.32}, "their_moment_within_spheres_in_the_crystal_μB": {"Tb": 0.31}}, "structure": {"cell": {"a": 9.352}, "sites": [["Tb", "16c", 0.0731, 0.0731, 0.0731], ["Bi", "12a", 0.375, 0, 0.25]], "relaxed_in": "r²SCAN+rVV10", "starting_structure": "a calculated one from the Materials Project", "slab": {"atoms": 42, "thickness_A": 14.0, "surface_cell": {"a": 9.35, "b": 9.35, "gamma": 90.0}}}, "ground_state": {"method": "r²SCAN+rVV10", "program": "our DFT code", "energy_above_hull_meV_per_atom": 43, "magnetic_order_without_4f_moments": "ferromagnetic"}, "notes_on_the_results": {"notes": ["Another cut of this face gives 1.02 J/m², as the mean of its two sides.", "The remaining notes are on the crystal's structure and ground state.", "DFT often gives a metal weak moments, outside its 4f shells, that the real one lacks, so this one's may not be real. In the real crystal, ordered 4f spins can induce such weak moments, and set their order."]}, "run_times": {"this_property": ["The learned potential PET-OMat, first guess at the structure, which DFT may not use (14 atoms): 11 s on 4 vCPUs (AMD EPYC).", "The learned potential PET-OMat, screening and relaxations of candidate slabs, 5 runs: from 50 s (at most 96 atoms, 1 face) to 2.2 min (at most 96 atoms, 7 faces) on 16 vCPUs (AMD EPYC), summing to 6.6 min.", "Our DFT code, r²SCAN+rVV10 relaxation in a fixed cell, 6 runs (spin-polarised, cell with vacuum, 5 steps): from 3.2 min (42 atoms, 16 k-points) to 12 min (56 atoms, 15 k-points) on 16 vCPUs (AMD EPYC), summing to 38 min.", "Our DFT code, r²SCAN+rVV10 relaxation in a fixed cell, 2 runs (84 atoms, spin-polarised, cell with vacuum): 22 min (9 k-points, 5 steps) and 26 min (8 k-points, 8 steps) on 32 vCPUs.", "Our DFT code, r²SCAN+rVV10 single point, 11 runs (spin-polarised): from 3.1 min (14 atoms, 490 k-points) to 27 min (56 atoms, 28 k-points, cell with vacuum) on 16 vCPUs (AMD EPYC), summing to 1.8 h.", "Our DFT code, r²SCAN+rVV10 single point, 3 runs (spin-polarised): from 6.3 min (28 atoms, 340 k-points) to 42 min (84 atoms, 20 k-points, cell with vacuum) on 32 vCPUs, summing to 66 min.", "Together these used 102 vCPU-hours.", "These runs were for 8 cuts of its faces together."]}}